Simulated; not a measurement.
{"material": "amorphous Hf₅₅Si₃₄Al₁₁ oxide", "nominal_atomic_percent": {"Al": 3.74, "Hf": 18.68, "O": 66.04, "Si": 11.54}, "how_its_cells_were_made": "The learned potential PET-MAD-S 1.6 cooled 6 melts of about 102 atoms (starting temperature 3900 to 4500 K) at 86 to 98 K/ps, with its pressure corrected to DFT's, to 45% of their starting temperature, and then to 300 K in a few ps. VASP, in r²SCAN+rVV10 without spin, then relaxed each glass's atoms and volume at 0 K. Springs kept the hot anions from pairing. So fast a quench leaves more disorder than a real glass has, and the composition may really crystallise or unmix.", "cell": "Number 1 of 6. One cell's values scatter about the glass's.", "atoms_in_the_cell": {"Al": 4, "Hf": 19, "O": 68, "Si": 12}, "structure": {"method": "A learned potential's quench, last relaxed in r²SCAN+rVV10 by our DFT code.", "cubic_cell_side_angstrom": 11.076, "positions_angstrom": {"Al": [[5.88, 7.74, 0.17], [2.36, 4.72, 3.44], [2.28, 8.92, 10.02], [6.97, 2.33, 5.59]], "Hf": [[1.94, 10.26, 7.37], [2.01, 5.66, 9.26], [4.41, 1.89, 2.47], [2.14, 0.67, 10.68], [2.83, 2.58, 8.19], [9.67, 1.68, 4.53], [7.98, 9.4, 4.74], [2.72, 7.8, 1.72], [3.74, 9.98, 4.38], [5.16, 10.44, 9.85], [8.15, 2.81, 2.11], [10.53, 7.69, 6.86], [10.0, 6.42, 9.87], [5.16, 4.82, 9.16], [1.88, 1.32, 5.08], [7.45, 6.6, 3.14], [7.61, 6.34, 6.81], [4.81, 7.82, 7.85], [10.58, 2.93, 10.45]], "O": [[5.28, 8.31, 9.74], [1.87, 10.42, 5.24], [0.01, 7.21, 5.01], [3.67, 0.99, 9.21], [4.66, 3.68, 7.55], [6.32, 9.64, 0.49], [10.13, 7.93, 0.06], [8.44, 5.32, 10.47], [9.15, 10.88, 4.93], [3.79, 8.05, 5.21], [1.35, 9.19, 0.52], [5.8, 9.88, 7.93], [2.79, 6.3, 2.87], [8.68, 2.44, 6.24], [9.08, 6.88, 8.18], [8.4, 2.27, 0.06], [3.61, 3.52, 3.15], [5.55, 6.49, 3.61], [5.08, 10.69, 2.72], [1.73, 1.16, 7.17], [3.68, 6.24, 8.3], [2.72, 9.3, 2.9], [6.25, 3.46, 10.07], [0.52, 6.87, 8.47], [7.39, 4.81, 1.87], [7.93, 5.89, 4.88], [0.25, 2.56, 5.6], [3.49, 10.02, 10.83], [7.6, 2.02, 3.97], [1.38, 4.8, 4.94], [3.96, 10.75, 6.45], [0.22, 4.86, 10.21], [6.42, 0.82, 10.06], [3.52, 0.96, 4.02], [3.13, 2.8, 5.94], [3.27, 4.12, 9.7], [5.85, 7.2, 6.1], [1.31, 2.27, 9.69], [9.9, 3.76, 1.18], [1.35, 10.35, 9.36], [0.29, 1.21, 0.67], [6.82, 8.77, 3.07], [9.98, 5.87, 2.81], [2.43, 7.16, 10.64], [3.06, 8.82, 8.34], [6.09, 10.02, 5.29], [9.07, 8.05, 3.51], [0.43, 1.0, 3.45], [10.24, 4.64, 6.63], [7.41, 7.16, 0.99], [0.19, 9.4, 7.09], [4.01, 5.36, 5.48], [8.58, 8.23, 6.21], [9.31, 1.18, 2.41], [7.75, 4.44, 7.44], [4.77, 8.13, 1.56], [6.26, 2.19, 1.35], [9.65, 3.52, 3.58], [9.7, 3.01, 8.68], [1.05, 4.2, 2.39], [5.72, 5.88, 10.96], [10.36, 10.1, 1.78], [1.52, 4.18, 7.57], [0.41, 7.83, 2.38], [6.25, 1.18, 6.67], [3.25, 1.45, 1.05], [5.74, 3.45, 5.16], [6.22, 6.35, 8.34]], "Si": [[5.76, 9.44, 2.01], [10.75, 0.58, 2.04], [0.66, 4.09, 6.16], [9.12, 3.61, 7.32], [4.72, 6.75, 4.96], [6.81, 2.15, 10.81], [10.48, 7.24, 3.54], [7.26, 5.61, 0.43], [4.4, 3.84, 5.91], [10.99, 8.79, 1.11], [10.57, 4.36, 2.54], [5.57, 10.82, 6.62]]}}, "density": {"method": "The volume that VASP's r²SCAN+rVV10 gave after the learned potential's quench.", "known_error": "It was 4% from the measured density (root mean square) in 45 oxide glasses and dense films.", "g_per_cm3": 6.02}, "thermal_conductivity": {"method": "Calculated by the harmonic theory of Allen and Feldman, in r²SCAN+rVV10 without spin, by our plane-wave PAW DFT code. That relaxed the cell's atoms again at its volume, to 0.003 eV/Å, and found its force constants by perturbation theory, at 500 eV and Γ. They were interpolated to 4×4×4 wavevectors, with the long-ranged forces of the Born charges. A mode's diffusivity sums its couplings to the others by the heat flux, and we gave that sum's delta function a Gaussian's standard deviation of 1.2 meV, which is four spacings of the lower half of the modes. The modes have Bose–Einstein statistics, and the structure is frozen at every temperature. Anharmonicity, the long free paths of sound waves, any electrons' heat and a film's interfaces are left out.", "known_error": "It usually reads low, and it failed its check on films. For about 55 bulk oxide glasses at room temperature, it gave a median 0.8 of the measured value, and 0.65 to 1.1 for eight in ten. About a quarter of those were measured as diffusivities, which we multiplied by our own heat capacities. For 19 oxide and nitride films the median was 0.8 too, but that range was 0.5 to 1.6, and it predicted the changes between one laboratory's films no better than assuming none. In–Zn and In–Ga–Zn oxides read 0.45 to 0.75, and no oxide of Hf or Zr could be checked. Other temperatures are nearly unchecked, and the cold values can be much lower still, as Si₃N₄'s was at 100 K.", "at_300_k_w_per_m_k": 0.646, "along_x_y_and_z_at_300_k_w_per_m_k": [0.629, 0.649, 0.658], "by_temperature_w_per_m_k": {"100 K": 0.321, "150 K": 0.439, "200 K": 0.528, "250 K": 0.595, "300 K": 0.646, "400 K": 0.713, "500 K": 0.753, "600 K": 0.778}}, "dielectric_response": {"method": "Perturbation theory in r²SCAN+rVV10 by our DFT code, on a shifted 2×2×2 mesh, with the ions' part from the harmonic modes at Γ. One soft mode can dominate that part in a cell.", "known_error": "These weren't themselves checked against measurements. In 356 oxide cells both constants were a median 2% above those of a method in VASP, whose static constant erred by about 25% against measured oxides. That one was 1.6 to 1.8 times too high for five of nine films with much La or Zr, and only 0.4 to 0.6 of the four highest measured constants, those of Nb₂O₅, SrTa₂O₆, LaLuO₃ and a bismuth borate.", "electronic_dielectric_constant": 3.29, "static_dielectric_constant": 9.71, "mean_born_charges_e": {"Al": 2.9, "Hf": 4.69, "O": -2.09, "Si": 3.44}}, "run_times": ["r²SCAN+rVV10 relaxation, perturbation theory with a field and Allen–Feldman sums in our DFT code (103 atoms): 752 s on 16 vCPUs (AMD EPYC)."]}